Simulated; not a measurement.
{"molecule": "SnHEt2", "what": "The cross section and rate for the ionisation of diethylhydridotin by electrons, with its polarisability, in the gas", "formula": "C4H11Sn", "ligands": {"Et": "ethyl"}, "about": "Each species is calculated as one molecule in vacuum, in its lowest form found. Molecules are chosen to fill series, and some have never been made.", "series": ["The ions of MHEt2, in the gas", "The ions of SnEt2X, in the gas", "The ions of SnHX2, in the gas", "The ions of SnHₙEt2, in the gas", "The ions of SnH₃₋ₙEtₙ, in the gas", "The ions of SnHEtₙ, in the gas"], "method": {"structure": "The lowest form found of the neutral, a doublet, from starts that the learned potential OrbMol-v2 proposed. It was relaxed in ωB97X-D3(BJ), in PySCF.", "cross_section": "The binary-encounter-Bethe (BEB) model of Kim and Rudd (Phys. Rev. A 50, 3954), a formula with no fitted constant, on the binding and kinetic energies of Hartree–Fock orbitals from PySCF 2.15.1. Those are in def2-TZVP. The level with the largest share (94%) of the orbital that ωB97X-D3(BJ)'s ion lacks is moved to ωB97M-V's vertical ionisation energy, as is any that lies above that, and the others keep Hartree–Fock's energies, which are often too deep. The rates depend strongly on those levels, so they're rougher than the peak. It's the total over all the ions that a collision gives, but leaves out excitation followed by autoionisation. Orbitals of like energies are listed together. Atoms beyond Ne have that basis uncontracted, and SBKJC core potentials, after Huo and Kim (Chem. Phys. Lett. 319, 576). Ionisation from those cores is left out.", "on_G₀W₀'s_levels": "The same sum, on ωB97X-D3(BJ)'s orbitals in that basis, with their binding energies from PySCF's G₀W₀ (density-fitted, by analytic continuation), and with no level moved. Each estimates a band of the photoelectron spectrum, without spin–orbit coupling, though beyond about 20 eV a real band often breaks up into satellites. Levels that DFT puts deeper than 40 eV only keep DFT's energies, and are marked so. A level's make-up is Löwdin's, in the free atoms' orbitals. Each spin has levels of its own, which only roughly stand for the ion's multiplets.", "dipole_and_polarisability": "ωB97M-V without its VV10 term, in PySCF, with all electrons in x2c-TZVPPall and diffuse functions. The polarisability is the electronic part alone, from the dipole in small static fields."}, "checks_against_measurements": ["On 13 measured peak cross sections of main-group molecules (etchants, CO2 and halides of Si, Ga, Ge and Sn), BEB on Hartree–Fock's levels is off by a mean of 1.54 Å² (20.6%), and it misses the limits that were set beforehand (20% in values, 50% in their differences, and 85% of those with the right sign). Its mean signed error is -9.8%, and its largest is 3.71 Å². Its differences between related molecules are 38% off, and 10 of the 11 that are clearly not zero have the right sign. On those 13, BEB on G₀W₀'s levels is off by 22.7%, and misses the limits too. On 7 more (alcohols, oxides of nitrogen and C2H2), which are too few to judge, the two are off by 12.5% and 20.6%, or 16.1% and 19.5% with a rough value for SiMe4.", "The rates, and the cross sections away from the peak, aren't checked.", "On 240 measured photoelectron bands up to 20 eV, of 50 small closed-shell molecules with no metal (matched in order), G₀W₀ is off by a mean of 0.24 eV (1.6%) and at most 1.0 eV, which passes the limit of 3% that was set beforehand. On 58 measured first bands of closed shells, many with heavy atoms, G₀W₀ is off by a mean of 0.15 eV (1.3%) and at most 0.5 eV, which passes the limit of 3% that was set beforehand. Radicals' aren't checked.", "On 16 measured polarisabilities (of hydrides, halides, three metallocenes and OsO4), ωB97M-V is off by a mean of 0.31 Å³ (3.6%), which passes the limit of 6% that was set beforehand, as do its trends. It had no case like this one, so this counts as unchecked."], "vertical_ionisation_energy_eV": {"ωB97M-V": 7.31, "PBE0-D3(BJ)": 7.27, "r²SCAN-D4": 7.32, "B2GP-PLYP-D3(BJ)": 7.27, "CCSD(T)": 7.32}, "Hartree–Fock_orbitals_[binding_eV,kinetic_eV,electrons]": [[8.0, 14.8, 1, "moved to the ionisation energy"], [9.8, 26.0, 1], [10.2, 26.6, 1], [10.6, 19.6, 1], [11.1, 19.0, 1], [13.3, 27.5, 4], [13.9, 30.5, 4], [14.6, 23.0, 1], [15.0, 23.4, 1], [15.4, 25.8, 2], [16.2, 23.9, 2], [16.6, 21.3, 3], [17.3, 15.7, 1], [22.6, 32.4, 4], [27.5, 34.0, 4], [305.3, 436.0, 8]], "BEB_cross_section_Å²": {"8 eV": 0.149, "10 eV": 0.597, "12 eV": 1.41, "15 eV": 3.01, "20 eV": 6.67, "30 eV": 11.7, "50 eV": 15.4, "70 eV": 15.9, "100 eV": 15.1, "200 eV": 11.5, "500 eV": 6.58, "1000 eV": 3.94}, "its_peak": {"eV": 66, "Å²": 15.9}, "BEB_rate_coefficient_for_Maxwellian_electrons_m³_per_s": {"kT = 2 eV": {"value": 8.2e-16, "with_the_methods'_highest_and_lowest_ionisation_energies": [8.2e-16, 8.4e-16]}, "kT = 3 eV": {"value": 4.9e-15, "with_the_methods'_highest_and_lowest_ionisation_energies": [4.9e-15, 4.9e-15]}, "kT = 5 eV": {"value": 2.6e-14, "with_the_methods'_highest_and_lowest_ionisation_energies": [2.6e-14, 2.6e-14]}, "kT = 10 eV": {"value": 1.2e-13, "with_the_methods'_highest_and_lowest_ionisation_energies": [1.2e-13, 1.2e-13]}}, "on_G₀W₀'s_levels": {"G₀W₀_levels_[binding_eV,kinetic_eV,electrons,make-up]": [[7.6, 15.5, 1, "64% Sn 5p"], [9.4, 26.9, 1, "65% C 2p"], [9.7, 27.4, 1, "65% C 2p"], [10.2, 20.1, 1, "40% H 1s, 32% C 2p"], [10.6, 19.8, 1, "43% H 1s, 29% C 2p"], [12.6, 28.1, 4, "52% C 2p, 46% H 1s"], [13.0, 31.1, 4, "72% C 2p, 23% H 1s"], [13.8, 24.1, 1, "50% C 2p, 32% H 1s"], [14.1, 24.4, 1, "52% C 2p, 32% H 1s"], [14.4, 26.4, 2, "66% C 2p, 29% H 1s"], [15.2, 23.8, 3, "63% C 2p, 30% H 1s"], [15.5, 17.4, 1, "51% C 2p, 24% Sn 5s"], [15.5, 23.0, 1, "63% C 2p, 31% H 1s"], [15.8, 16.0, 1, "43% C 2p, 33% Sn 5s"], [20.1, 33.1, 4, "38% C 2s, 35% H 1s"], [24.0, 34.7, 4, "60% C 2s, 29% H 1s"], [279.4, 435.5, 8, "99% C 1s", "DFT's"]], "BEB_cross_section_Å²": {"8 eV": 0.0744, "10 eV": 0.53, "12 eV": 1.45, "15 eV": 3.48, "20 eV": 7.67, "30 eV": 13.2, "50 eV": 17.1, "70 eV": 17.4, "100 eV": 16.5, "200 eV": 12.5, "500 eV": 7.09, "1000 eV": 4.24}, "its_peak": {"eV": 64, "Å²": 17.5}, "BEB_rate_coefficient_for_Maxwellian_electrons_m³_per_s": {"kT = 2 eV": 8.2e-16, "kT = 3 eV": 5.3e-15, "kT = 5 eV": 2.9e-14, "kT = 10 eV": 1.4e-13}, "agreement": "Its first level, at 7.61 eV, is 4% above ωB97M-V's vertical ionisation energy without its spin–orbit shift. Its peak is 10% above that on Hartree–Fock's levels, and its rate at kT = 3 eV is 8% above theirs."}, "in_ωB97M-V": {"dipole_moment_D": 0.82, "mean_polarisability_Å³": 14.6}, "atoms_in_ωB97X-D3(BJ)_Å": "Sn 0.000 0.000 0.000; H -1.609 -0.323 0.553; C 1.586 2.555 -0.717; C 0.143 2.094 -0.506; H 1.645 3.636 -0.930; H 2.060 2.028 -1.562; H 2.208 2.364 0.173; H -0.473 2.290 -1.397; H -0.329 2.644 0.328; C 1.044 0.647 2.804; C 1.342 -0.327 1.659; H 0.013 0.530 3.178; H 1.724 0.492 3.660; H 1.156 1.697 2.485; H 1.241 -1.372 1.991; H 2.376 -0.207 1.298", "run_times": ["ωB97X-D3(BJ) relaxations of a neutral species, with its vibrations, and its single points in four functionals and with spin–orbit coupling, and its ions at that structure, its Hartree–Fock orbitals and its dipole in small fields, in PySCF (16 atoms): 583 s on 8 vCPUs (Intel Xeon).", "ωB97X-D3(BJ) single points of a neutral and its cation, with the neutral's Hartree–Fock orbitals and G0W0 levels, in PySCF (16 atoms): 111 s on 4 vCPUs (Intel Xeon)."]}